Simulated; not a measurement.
{"formula": "CaMnFeP2", "space_group": "I-4m2", "property": "plasma frequency and Fermi velocity", "method": {"name": "r²SCAN", "program": "The DFT code and BoltzTraP2 26.3.1", "known_error": "In our tests on 28 metals, its plasma frequencies missed the measured ones by 13% in the median and were mostly too high, most of all in the magnets Fe and FeSn, at 1.7 and 2.6 times the measured."}, "notes": ["BoltzTraP2 interpolated the bands from 210 irreducible k-points. The sums over the Fermi surface are at 300 K, without spin–orbit coupling. The plasma frequency is Drude's, unscreened. All electrons are taken to have one mean free path λ, which isn't calculated. Correlations that make electrons heavier are left out.", "These are the figures of the magnetic order that is given, and can change much with that order.", "The remaining notes are on the crystal's structure and ground state.", "r²SCAN puts the magnetic metals Cr, Fe and Co too low in energy beside many of their compounds, so one that has been made can seem unstable, most of all where that element is among its competing phases.", "r²SCAN can give a metal moments that are too large, or that the real one lacks, and can choose the wrong order."], "caution": "The crystal's structure or ground state is in some doubt; see the notes after the results.", "values": {"plasma_frequency_eV": 1.68, "rms_fermi_velocity_1e5_m_per_s": 2.62, "resistivity_times_mean_free_path_1e-16_ohm_m2": 46.7, "lowest_plasma_frequency_eV": 1.57, "highest_plasma_frequency_eV": 1.74, "resistivity_times_mean_free_path_along_best_axis_1e-16_ohm_m2": 44.8, "resistivity_times_mean_free_path_along_worst_axis_1e-16_ohm_m2": 51.0, "spin_polarisation_of_current_percent": 88}, "structure": {"cell": {"a": 3.873, "c": 11.173}, "sites": [["Ca", "2a", 0, 0, 0], ["Mn", "2c", 0, 0.5, 0.25], ["Fe", "2d", 0, 0.5, 0.75], ["P", "4e", 0, 0, 0.3636]], "relaxed_in": "r²SCAN", "starting_structure": "a calculated one from the Open Quantum Materials Database"}, "ground_state": {"method": "r²SCAN", "program": "dft", "energy_above_hull_meV_per_atom": 84, "magnetic_order": "ferrimagnetic", "kind_of_order_is_decided_in_this_method": false}, "notes_on_the_results": {"notes": ["The plasma frequency is 1.74 eV in the ab plane and 1.57 along c, with a root mean square of 1.68.", "The resistivity times λ is 44.8 × 10⁻¹⁶ Ω m² in the ab plane and 51.0 along c, with a harmonic mean of 46.7.", "The mean plasma frequency is 1.63 eV for the majority spin and 0.41 eV for the minority spin, which add in squares. In these sums the two spins have 0.22 and 0.04 states per eV and atom, with root-mean-square velocities of 2.76 and 1.64 × 10⁵ m/s. With one relaxation time, the current's spin polarisation is 88%, in favour of the majority spin.", "The remaining notes are on the crystal's structure and ground state.", "The magnetic order is undecided, since the lowest states are too close to rank with confidence."]}, "run_times": {"this_property": ["r²SCAN single point with band energies (5 atoms, 1,176 k-points, bands at 89 k-points, spin-polarised): 34 s on 4 vCPUs (AMD EPYC).", "r²SCAN single point with band energies, 2 runs (5 atoms, 1,176 k-points, spin-polarised): 18 s (bands at 210 k-points) and 19 s (bands at 320 k-points) on 16 vCPUs (AMD EPYC).", "BoltzTraP2, band interpolation and Boltzmann transport, 2 runs (5 atoms, 9 bands): 6 s (210 irreducible k-points) and 7 s (89 irreducible k-points) on 4 vCPUs (Intel Xeon).", "Together these used 13 vCPU-minutes."]}}